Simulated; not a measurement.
{"formula": "YNiBi", "space_group": "F-43m", "property": "spin–orbit splittings at the band edges", "method": {"name": "r²SCAN with spin–orbit coupling", "program": "dft", "known_error": "In our tests on 11 semiconductors with no atom heavier than tellurium, r²SCAN's split-off energies were typically 5% under the measured ones (in Carrier and Wei, arXiv:cond-mat/0403409), while its gaps are usually too narrow, and its spin splittings have had only one test against measurement (Sakano et al., arXiv:1205.3005)."}, "notes": ["The bands, and so the gap, were made self-consistent with spin–orbit coupling, with no atom moved.", "Coordinates of k are in the reciprocal axes of the conventional cell.", "The remaining notes are on the crystal's structure and ground state.", "The ground state's two gaps alone don't show whether spin–orbit coupling has inverted the bands.", "Without spin–orbit coupling, the gap in r²SCAN of a compound of Pb, Bi or Po can be far wider than the real one, as it is in PbTe and Bi₂Te₃."], "caution": "Some of these results are doubtful; see the notes after them.", "structure": {"cell": {"a": 6.449}, "sites": [["Y", "4a", 0, 0, 0], ["Ni", "4c", 0.25, 0.25, 0.25], ["Bi", "4b", 0.5, 0.5, 0.5]], "relaxed_in": "r²SCAN", "starting_structure": "a calculated one from the Materials Project"}, "values": {"r²SCAN_gap_without_the_coupling_eV": 0.31, "r²SCAN_gap_with_the_coupling_eV": 0.22, "valence_top_at": "Γ", "conduction_bottom_at": "near k = (0.99, 0.03, 0.02)", "valence_split_off_energy_eV": 0.47, "valence_spin_splitting_meV": 0, "conduction_spin_splitting_meV": 27, "conduction_spin_splitting_coefficient_α_eV_Å": 0.47}, "ground_state": {"method": "r²SCAN", "program": "dft", "energy_above_hull_meV_per_atom": 0, "magnetic_order": "none"}, "notes_on_the_results": {"notes": ["In so narrow a gap the coupling may have inverted the bands, which this calculation doesn't check.", "Without the coupling, the valence edge at Γ is a threefold level. With it, the edge there is fourfold, counting spins, and a twofold level lies 468 meV lower, which is the split-off energy.", "Without the coupling, the conduction edge isn't a threefold level that lies clear of the other bands, so it gets no split-off energy.", "Spins at the valence edge: the band's two branches lie within 1 meV of each other. At Γ the level is fourfold, or nearly, so no one Rashba coefficient describes it.", "Spins at the conduction edge: the band's two branches lie 27 meV apart. The edge lies 0.030 Å⁻¹ from X, where time reversal makes them meet, and 6.9 meV lower than the band there. Near X they part by 2αk, with a linear coefficient α of 0.47 eV Å across [1 0 0] and next to nothing along it. The spins turn the opposite way to k as k goes round the point, in Dresselhaus's pattern. Their component along any one axis makes up at most 50% of their squared length, with each direction of k weighted by its splitting squared. The points that are equivalent to it, or nearly, have other axes, and over them all the share is 33%."]}, "run_times": {"this_property": ["r²SCAN+SOC single point with band energies (3 atoms, 6×6×6 k-mesh, with a search for the band edges): 15 s on 4 vCPUs (AMD EPYC)."]}}